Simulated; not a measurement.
{"formula": "Sc4Pd3Ag", "space_group": "P4/mmm", "property": "relaxed structure and formation energy", "method": {"name": "r²SCAN", "program": "dft", "known_error": "On alloys and other crystals with few anions or none in our tests, it missed measured formation enthalpies by 0.05 eV per atom and volumes by 1.5% on average. Its competing phases and elements may have used one too. Put on one zero, their energies agreed within 0.13 meV per atom in nine of ten, but about one magnetic run in fifty ended in another state."}, "notes": ["A learned potential took the relaxation's first steps, and DFT finished it. No distortion of lower symmetry was looked for, except any that an order of spins or orbitals brings, so the crystal may be unstable against one.", "The hull is built from a list of measured and predicted phases of these elements, in the same method. Most of those were relaxed by a learned potential and then loosely by DFT, which in a few left the potential's cell as it was.", "In our tests the cohesive energies of 22 transition metals missed by 0.4 eV per atom on average, and a compound carries its elements' errors in proportion.", "The states at the Fermi level are averaged over about 0.1 eV.", "A label such as Sc1 counts that element's sites, in the structure's order.", "The formation energy is relative to hcp Sc (ferromagnetic in r²SCAN, unlike the real metal; the moments lower that metal by about 40 meV per Sc atom), fcc Pd (ferromagnetic in r²SCAN, unlike the real metal; the moments lower that metal by about 10 meV per Pd atom) and fcc Ag.", "Our list of phases has no other structure of this formula, so none was compared."], "structure": {"cell": {"a": 3.331, "c": 13.24}, "sites": [["Sc", "2g", 0, 0, 0.1219], ["Sc", "2g", 0, 0, 0.3657], ["Pd", "1c", 0.5, 0.5, 0], ["Pd", "2h", 0.5, 0.5, 0.2436], ["Ag", "1d", 0.5, 0.5, 0.5]], "relaxed_in": "r²SCAN", "before_relaxation": {"source": "a guess, made by putting other elements into another crystal's structure, and relaxing or resizing it with learned potentials", "space_group": "P4/mmm", "cell": {"a": 3.317, "c": 13.36}, "sites": [["Sc", "2g", 0, 0, 0.1225], ["Sc", "2g", 0, 0, 0.3655], ["Pd", "1c", 0.5, 0.5, 0], ["Pd", "2h", 0.5, 0.5, 0.2443], ["Ag", "1d", 0.5, 0.5, 0.5]]}}, "values": {"formation_energy_eV_per_atom": -0.748, "energy_above_hull_meV_per_atom": 0, "cohesive_energy_eV_per_atom": 4.66, "band_gap_eV": 0.0, "states_at_fermi_level_per_eV_per_atom": 0.6, "unenhanced_sommerfeld_coefficient_mJ_per_K2_per_mol_of_atoms": 1.42, "density_g_per_cm3": 6.86, "volume_Å3_per_atom": 18.37, "magnetic_order": "none", "dimensions_of_bonding": 3, "is_polar": false, "nearest_neighbours_Å": {"Sc–Pd": 2.85, "Sc–Ag": 2.95}, "neighbours": {"Sc1": "8 Pd (4 at 2.85 and 4 at 2.86 Å) and 6 Sc (2 at 3.23 and 4 at 3.33 Å)", "Sc2": "4 Pd at 2.86 Å, 4 Ag at 2.95 Å and 6 Sc (1 at 3.23, 4 at 3.33 and 1 at 3.56 Å)", "Pd1": "8 Sc at 2.86 Å and 6 Pd (2 at 3.23 and 4 at 3.33 Å)", "Pd2": "8 Sc (4 at 2.85 and 4 at 2.86 Å), 5 Pd (1 at 3.23 and 4 at 3.33 Å) and 1 Ag at 3.39 Å", "Ag": "8 Sc at 2.95 Å, 4 Ag at 3.33 Å and 2 Pd at 3.39 Å"}, "lowest_mixture_of_other_formulas": [{"formula": "Sc3Pd2Ag", "space_group": "P4/mmm", "share_of_atoms": 0.75, "formation_energy_eV_per_atom": -0.695, "structure_is_by_analogy": true}, {"formula": "ScPd", "space_group": "Pm-3m", "share_of_atoms": 0.25, "formation_energy_eV_per_atom": -0.908, "structure_is_from": "the Materials Project"}], "energy_above_that_mixture_meV_per_atom": 0}, "notes_on_the_results": {"notes": ["The relaxed crystal is itself among the listed phases, one built by analogy with a form of Pd₃AgCd₄.", "No lower state came from starting with parallel or opposed spins."]}, "run_times": {"relaxation_and_ground_state": ["The learned potential PET-MAD, first guess at the structure, which DFT may not use (8 atoms): 15 s on 4 vCPUs (Intel Xeon).", "r²SCAN single point, 11 runs: from 9 s (8 atoms, 256 k-points, light settings) to 29 s (16 atoms, 128 k-points, spin-polarised, light settings) on 4 vCPUs (AMD EPYC), summing to 3.2 min.", "r²SCAN relaxation (8 atoms, 256 k-points, 4 steps): 17 s on 4 vCPUs (AMD EPYC).", "r²SCAN relaxation (8 atoms, 676 k-points, 5 steps): 15 s on 16 vCPUs (AMD EPYC).", "r²SCAN single point with band energies (8 atoms, 288 k-points, bands at 169 k-points): 28 s on 4 vCPUs (AMD EPYC).", "Together these used 21 vCPU-minutes."]}}